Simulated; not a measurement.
{"material": "Ruddlesden–Popper Sr₄Ti₃O₁₀, as a (001) film clamped to the lattice of LaNiO₃", "wanted": "its permittivity, soft modes and gap, as a capacitor's dielectric", "series": ["Ruddlesden–Popper Srₙ₊₁TiₙO₃ₙ₊₁, as a (001) film clamped to the lattice of LaNiO₃: n changes", "Ruddlesden–Popper Sr₄Ti₃O₁₀, as a (001) film clamped to the lattice of an electrode: the electrode changes"], "method": "Plane-wave PAW DFT in VASP 6.6.1 (a patched build, r10), at 0 K and without spin, in a neutral periodic cell, Sr₈Ti₆O₂₀. It has a cutoff of 600 eV, mostly the GW potentials, a correction for Pulay stress, and 16 k-points, moved a quarter of a step off Γ. The learned potential PET-MAD searched for distortions from 33 shaken starts, and PBEsol relaxed its lowest minimum. Each functional relaxed the atoms and the lattice itself, and went on downhill wherever a vibration at Γ was unstable, alone or with a strain, whose stiffness was taken from the learned potential. So only distortions with this cell's period were tried. The film is a bulk cell with no surfaces, which can stretch and shear out of its plane. Its strain is counted from the stress-free cell's lattice in the same functional, made tetragonal at its own volume, and is positive in tension. The electrode gives only its lattice, which is relaxed in that functional without spin. The misfit is between the two crystals' lattices, each averaged to its ideal phase's symmetry. Force constants are by central differences: along all 99 directions in PBEsol, and along the soft and polar ones (16 in r²SCAN+rVV10 and 18 in the LDA) in the others, with PBEsol's between the rest. Optical permittivities and Born charges are by perturbation theory, which VASP doesn't have for meta-GGAs. So each permittivity that is labelled r²SCAN+rVV10 has that functional's structure and forces, but PBEsol's optical part and Born charges on that structure. For fields of 1 MV/cm, the atoms are relaxed at fixed strain under the field's forces on their zero-field Born charges, with the symmetry that the field leaves. Gaps are on a finer mesh through Γ. A hybrid's is for the r²SCAN+rVV10 structure, as PBEsol's gap there plus the hybrid's change from it on a coarse mesh. The dielectric-dependent hybrid is PBE0 with its share of exact exchange set to 1 over PBEsol's mean optical permittivity there.", "definitions": "Permittivities are relative and at fixed strain, for one domain with classical ions at 0 K, and have no part from moving walls, hopping defects or carriers. a, b and c are the conventional axes of the ideal Ruddlesden–Popper structure, as this cell deforms them. Where it shears them, values along a, b and c are along the three perpendicular directions that lie nearest to them. A mean is a third of the trace. A numerical range is for every force constant being 0.1 eV/Å² stiffer or softer, and a permittivity is given as over a value where a direction that carries a dipole is too flat to resolve. The permittivity between two fields is the change in electric displacement over the change in field, each applied to the relaxed cell. An axis's soft mode is the lowest transverse vibration that gives at least a tenth of the ions' permittivity along it, or else the one that gives most. Where several give about a tenth, a slight change in the forces can change which that is. Even with no strain, a film's plane can split equal vibrations, and so their share. A negative frequency is an imaginary one. A polar distortion is one that allows a polarisation which the ions on their ideal sites wouldn't, and may be only a dopant's off-centring. Shifts are from the nearest ideal sites, less the anions' mean shift. Their polarisation has no part from the electrons, and includes that of the atoms that move around a dopant or vacancy, which isn't ferroelectricity. Space groups hold within 0.012 Å, and coordinations are Hoppe's effective ones. A cell's framework is the bonds of the cations on Ti's sites, up to 1.3 times each one's mean length. The cell counts as its phase while it keeps most of the ideal framework's bonds, gains few others, and keeps roughly its shape, so it may be tilted, distorted, or rebuilt around a dopant.", "known_errors": ["Against measurements, where the first method is judged by marks that were set beforehand. In these checks alone, a cell with any polar distortion counts as having a 1/ε of 0, since none of the measured crystals is ferroelectric.", "1/ε of titanates and KTaO₃ at room temperature, in r²SCAN+rVV10, PBEsol and the LDA: 5 values are off by a mean 46%, 61% and 32%, or with signs −43%, −61% and −12% (mark 20%). That misses. Scored again afterwards, with each polar cell's own permittivity: 5 values are off by a mean 36%, 42% and 32%, or with signs −33%, −41% and −12%.", "1/ε of rutile, titanates and BaZrO₃ under 50 K, in r²SCAN+rVV10, PBEsol and the LDA: 6 values are off by a mean 32%, 49% and 31%, or with signs −27%, −49% and −2.7% (mark 20%). That misses.", "1/ε between undoped oxides or their axes, in r²SCAN+rVV10, PBEsol and the LDA: 20 changes are off by 23%, 24% and 26% of their mean size (mark 50%); the sign is right in 20, 20 and 20 of 20 (mark 80%). That passes. Scored again afterwards, with each polar cell's own permittivity: 20 changes are off by 24%, 26% and 26% of their mean size; the sign is right in 20, 19 and 20 of 20.", "Whether a crystal, alloy or strained film is ferroelectric when cold, in r²SCAN+rVV10, PBEsol and the LDA: it's right in 17, 15 and 17 of 19 (mark 80%). That passes.", "Anatase's soft mode under strain, with no measurement on strained rutile, in r²SCAN+rVV10, PBEsol and the LDA: 3 changes are off by 113%, 121% and 62% of their mean size (mark 50%); the sign is right in 3, 3 and 3 of 3 (mark 100%). That misses.", "SrTiO₃'s permittivity between ±1 MV/cm at room temperature, from a fit that is probably extrapolated, and which of two directions in rutile a field lowers more, in r²SCAN+rVV10, PBEsol and the LDA: 1 value is off by 39%, 54% and 17%, or with signs 39%, 54% and 17% (mark 30%); the sign is right in 1, 1 and 1 of 1 (mark 100%). That misses.", "Undoped oxides' soft modes at room temperature, in r²SCAN+rVV10, PBEsol and the LDA: 11 values are off by a mean 17%, 27% and 15%, or with signs −14%, −27% and −9% (mark 15%). That misses.", "Lattice constants from rutile to RuO₂, IrO₂ and SnO₂, in r²SCAN+rVV10, PBEsol and the LDA: 6 changes are off by 10%, 17% and 16% of their mean size (mark 20%); the sign is right in 6, 6 and 6 of 6 (mark 100%). That passes.", "Undoped oxides' lattice constants at room temperature, in r²SCAN+rVV10, PBEsol and the LDA: 12 values are off by a mean 0.2%, 0.3% and 1.2%, or with signs −0.2%, −0.3% and −1.2% (mark 0.5%). That passes.", "Undoped oxides' optical permittivity, which for the first method is PBEsol's on its structure, in r²SCAN+rVV10, PBEsol and the LDA: 7 values are off by a mean 15%, 16% and 15%, or with signs 15%, 16% and 15% (mark 10%). That misses.", "Undoped oxides' gaps, mostly optical ones, in HSE06, the dielectric-dependent hybrid, r²SCAN+rVV10, PBEsol and the LDA: 18 values are off by a mean 8%, 6%, 29%, 42% and 40%, or with signs −2.6%, 3.0%, −29%, −42% and −40% (mark 10%); 11 changes are off by 38%, 20%, 38%, 48% and 43% of their mean size (mark 50%); the sign is right in 10, 11, 10, 9 and 10 of 11 (mark 80%). That passes.", "A ferroelectric cell's permittivity is that of one frozen domain. So a dopant or strain that makes it more polar can lower it here, and yet raise it at room temperature, by bringing the Curie point nearer. No such permittivity has a check against measurements.", "A finer k-mesh moved a soft mode's force constant by up to 0.1 eV/Å² in rutile, anatase and SrTiO₃, which is about 3% of a permittivity of 100, and 30% of one of 1,000. Equivalent axes can differ by as much. Four cases were repeated whole on finer meshes, which moved their gaps by under 1%.", "In the first 63 repeats in Quantum ESPRESSO, with other potentials, PBEsol's 1/ε differed by a median 3%. Soft crystals differed more: KTaO₃'s permittivity was about 330 here and 2,500 there, and BaO's 109 and 75.", "The learned potential slightly favours polar forms. Of the first 135 cells that were searched again from another seed, two ended lower, by 1 and 4 meV per formula unit. "], "static_permittivity_normal_to_the_film": {"r²SCAN+rVV10": 53.5, "PBEsol": 57.9, "LDA": 48.1}, "static_permittivity_along_a_b_c": {"r²SCAN+rVV10": [74.4, 74.4, 53.5], "PBEsol": [85.8, 85.8, 57.9], "LDA": [68.1, 68.1, 48.1]}, "mean_static_permittivity": {"r²SCAN+rVV10": 67.4, "PBEsol": 76.5, "LDA": 61.4}, "optical_permittivity_along_a_b_c": {"PBEsol on the r²SCAN+rVV10 structure": [5.81, 5.81, 5.44], "PBEsol": [5.81, 5.81, 5.45], "LDA": [5.83, 5.83, 5.47]}, "normal to the film": {"static_permittivity's_numerical_range": {"r²SCAN+rVV10": [52.2, 55.0], "PBEsol": [56.4, 59.6], "LDA": [47.1, 49.1]}, "permittivity_between_fields_of_±1_MV_per_cm": {"r²SCAN+rVV10": 53.1, "PBEsol": 57.2, "LDA": 47.8}, "polarisation_gained_in_each_field_uC_per_cm2": {"r²SCAN+rVV10": [4.62, 4.62], "PBEsol": [4.97, 4.97], "LDA": [4.15, 4.15]}, "energy_stored_in_each_field_J_per_cm3": {"r²SCAN+rVV10": [2.3, 2.3], "PBEsol": [2.46, 2.46], "LDA": [2.06, 2.06]}}, "soft_mode_along_a_b_c_per_cm": {"r²SCAN+rVV10": [137, 137, 154], "PBEsol": [127, 127, 157], "LDA": [162, 162, 211]}, "its_share_of_the_ions'_permittivity": {"r²SCAN+rVV10": [0.11, 0.11, 0.12], "PBEsol": [0.15, 0.15, 0.11], "LDA": [0.2, 0.2, 0.43]}, "the_cell's_lowest_and_highest_optical_vibration_per_cm": {"PBEsol": [75, 858]}, "gap_eV": {"r²SCAN+rVV10": 2.51, "PBEsol": 2.14, "LDA": 2.18, "HSE06": 3.63, "dielectric-dependent hybrid": 3.69}, "dielectric-dependent_hybrid's_share_of_exact_exchange": 0.176, "space_group": {"r²SCAN+rVV10": "Cmce", "PBEsol": "Cmce", "LDA": "Cmce"}, "a_b_c_A": {"r²SCAN+rVV10": [3.806, 3.806, 28.591], "PBEsol": [3.796, 3.796, 28.584], "LDA": [3.759, 3.759, 28.349]}, "angles_deg": {"r²SCAN+rVV10": [90.0, 90.0, 90.0], "PBEsol": [90.0, 90.0, 90.0], "LDA": [90.0, 90.0, 90.0]}, "volume_per_formula_unit_A3": {"r²SCAN+rVV10": 207.05, "PBEsol": 205.9, "LDA": 200.26}, "mean_polar_shift_of_Ti_along_a_b_c_A": {"r²SCAN+rVV10": [0.0, 0.0, 0.0], "PBEsol": [0.0, 0.0, 0.0], "LDA": [0.0, 0.0, 0.0]}, "mean_angle_at_the_anions_that_join_octahedra_deg": {"r²SCAN+rVV10": 171.9, "PBEsol": 169.8, "LDA": 168.8}, "as_a_film": {"normal_along_a_b_c": [0.0, 0.0, 1.0], "electrode's_a_A": {"r²SCAN+rVV10": [3.806], "PBEsol": [3.796], "LDA": [3.759]}, "strain_of_a_that_sets_the_plane_percent": {"r²SCAN+rVV10": [-2.25], "PBEsol": [-2.34], "LDA": [-2.35]}, "mean_stress_in_the_plane_GPa": {"r²SCAN+rVV10": -7.4, "PBEsol": -7.0, "LDA": -7.5}, "energy_over_the_stress-free_cell_meV_per_formula_unit": {"r²SCAN+rVV10": 219.8, "PBEsol": 221.7, "LDA": 230.3}}, "what_explains_them_in_r²SCAN+rVV10": {"by_element": {"Sr": {"mean_bond_A": 2.669, "shortest_bond_A": 2.497, "coordination": 9.9, "largest_shift_A": 0.05, "mean_PBEsol_born_charge_along_a_b_c_e": [2.46, 2.46, 2.67]}, "Ti": {"mean_bond_A": 1.934, "shortest_bond_A": 1.908, "coordination": 5.9, "largest_shift_A": 0.04, "mean_PBEsol_born_charge_along_a_b_c_e": [7.33, 7.33, 5.88]}, "O": {"largest_shift_A": 0.26, "mean_PBEsol_born_charge_along_a_b_c_e": [-3.18, -3.18, -2.83]}}, "framework's_bonds": {"ideal": 36, "lost": 0, "new": 0}, "valence_edge": {"over_the_mean_potential_at_the_oxygen_cores_eV": 122.01, "elements'_shares": {"O": 0.97}}, "conduction_edge": {"over_the_mean_potential_at_the_oxygen_cores_eV": 124.52, "elements'_shares": {"Ti": 0.95}}}, "changes": {"from": "Ruddlesden–Popper Sr₄Ti₃O₁₀, as a (001) film at 0% biaxial strain", "1000 over the static permittivity normal to the film": {"r²SCAN+rVV10": -7.7, "PBEsol": -7.8, "LDA": -7.4, "methods_agree_on_the_sign": "yes"}, "1000 over the mean static permittivity": {"r²SCAN+rVV10": 9.4, "PBEsol": 11.1, "LDA": 9.5, "methods_agree_on_the_sign": "yes"}, "the permittivity between fields of ±1 MV/cm normal to the film": {"r²SCAN+rVV10": 15.3, "PBEsol": 17.4, "LDA": 12.3, "methods_agree_on_the_sign": "yes"}, "the gap, in eV": {"r²SCAN+rVV10": 0.24, "PBEsol": 0.26, "LDA": 0.3, "HSE06": 0.23, "dielectric-dependent hybrid": 0.24, "methods_agree_on_the_sign": "yes"}}, "r²SCAN+rVV10_structure": {"cell_A": [[3.806, 3.806, 0.0], [3.806, -3.806, 0.0], [-1.903, -1.903, -14.295]], "fractional_positions": {"Sr": "0.2036 0.5000 0.4072; 0.0692 0.5000 0.1384; 0.7036 0.0000 0.4072; 0.2964 0.0000 0.5928; 0.5692 0.0000 0.1384; 0.4308 0.0000 0.8616; 0.7964 0.5000 0.5928; 0.9308 0.5000 0.8616", "Ti": "0.3602 0.5000 0.7205; 0.1398 0.0000 0.2795; 0.8602 0.0000 0.7205; 0.0000 0.0000 0.0000; 0.6398 0.5000 0.2795; 0.5000 0.5000 0.0000", "O": "0.1295 0.2317 0.7224; 0.0929 0.7317 0.7224; 0.2910 0.5000 0.5819; 0.4306 0.5000 0.8613; 0.4071 0.2317 0.2776; 0.6295 0.2683 0.7224; 0.2090 0.0000 0.4181; 0.7910 0.0000 0.5819; 0.0694 0.0000 0.1387; 0.9306 0.0000 0.8613; 0.2161 0.2840 0.0000; 0.3705 0.7317 0.2776; 0.5929 0.7683 0.7224; 0.2839 0.7840 0.0000; 0.8705 0.7683 0.2776; 0.9071 0.2683 0.2776; 0.7090 0.5000 0.4181; 0.5694 0.5000 0.1387; 0.7839 0.7160 0.0000; 0.7161 0.2160 0.0000"}}, "run_times": ["a search with the learned potential PET-MAD, 3 runs (20 to 34 atoms): 84 to 131 s each on 16 vCPUs (AMD EPYC, Intel Xeon).", "PBEsol relaxation in VASP, 5 runs (34 atoms): 333 to 883 s each on 32 vCPUs (AMD EPYC, Intel Xeon).", "PBEsol forces on displaced atoms in VASP, 6 runs (34 atoms): 913 to 2,390 s each on 32 vCPUs (AMD EPYC, Intel Xeon).", "PBEsol relaxation in VASP (20 atoms): 2,521 s on 16 vCPUs (Intel Xeon).", "r²SCAN+rVV10 relaxation in VASP, 3 runs (34 atoms): 1,418 to 2,195 s each on 32 vCPUs (AMD EPYC, Intel Xeon).", "PBEsol permittivity and Born charges by perturbation theory in VASP, 3 runs (34 atoms): 1,654 to 3,519 s each on 32 vCPUs (AMD EPYC, Intel Xeon).", "r²SCAN+rVV10 forces on displaced atoms in VASP, 9 runs (34 atoms): 529 to 1,164 s each on 32 vCPUs (AMD EPYC, Intel Xeon).", "r²SCAN+rVV10 relaxation in VASP, 3 runs (20 atoms): 4,769 to 6,905 s each on 16 vCPUs (Intel Xeon).", "r²SCAN+rVV10 relaxation under constant forces in VASP, 2 runs (34 atoms): 1,859 to 1,957 s each on 32 vCPUs (AMD EPYC, Intel Xeon).", "r²SCAN+rVV10 levels on a fine mesh in VASP (34 atoms): 272 s on 32 vCPUs (Intel Xeon).", "PBEsol relaxation under constant forces in VASP (34 atoms): 417 s on 32 vCPUs (AMD EPYC).", "PBEsol levels on a fine mesh in VASP, 3 runs (34 atoms): 299 to 322 s each on 32 vCPUs (AMD EPYC).", "LDA relaxation in VASP, 5 runs (34 atoms): 533 to 1,267 s each on 32 vCPUs (AMD EPYC).", "LDA forces on displaced atoms in VASP, 5 runs (34 atoms): 377 to 1,902 s each on 32 vCPUs (AMD EPYC).", "LDA relaxation in VASP (20 atoms): 3,350 s on 16 vCPUs (AMD EPYC).", "LDA permittivity and Born charges by perturbation theory in VASP (34 atoms): 2,223 s on 32 vCPUs (Intel Xeon).", "LDA relaxation under constant forces in VASP (34 atoms): 536 s on 32 vCPUs (AMD EPYC).", "LDA levels on a fine mesh in VASP (34 atoms): 275 s on 32 vCPUs (AMD EPYC).", "HSE06 single point in VASP, 2 runs (34 atoms): 1,225 to 1,611 s each on 32 vCPUs (AMD EPYC).", "dielectric-dependent hybrid single point in VASP (34 atoms): 1,405 s on 32 vCPUs (AMD EPYC)."]}